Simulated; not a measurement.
{"formula": "K3RuO3", "space_group": "Cmcm", "property": "refractive index and optical absorption", "method": {"name": "r²SCAN by independent particles, moved to HSE06's gap, without excitons, local fields, phonons or spin–orbit coupling", "program": "dft", "known_error": "We have no test on magnets, and in our tests on 54 other crystals with direct gaps over 1.2 eV, it missed the refractive index measured below the gap by 3% on average."}, "notes": ["The onsets share the error of HSE06's gap. In our one test on a magnet of a 4d or 5d metal HSE06's gap was about 2 eV wider than the measured one, and in 44 magnetic insulators of 3d metals it missed by 0.7 eV on average.", "The remaining notes are on the crystal's structure and ground state.", "r²SCAN can choose the wrong magnetic order, or give one to a crystal that really has none."], "caution": "Some of these results are doubtful; see the notes after them.", "structure": {"cell": {"a": 9.104, "b": 11.011, "c": 5.514}, "sites": [["K", "4c", 0, 0.1076, 0.25], ["K", "8g", 0.2064, 0.385, 0.25], ["Ru", "4c", 0, 0.6975, 0.25], ["O", "4c", 0, 0.8675, 0.25], ["O", "8g", 0.1827, 0.6329, 0.25]], "relaxed_in": "r²SCAN", "starting_structure": "a calculated one from the Alexandria database"}, "values": {"refractive_index_at_long_wavelengths": 1.84, "electronic_permittivity": 3.39, "refractive_index_at_589_nm": 1.92, "refractive_index_at_589_nm_by_polarisation": {"along a": 1.99, "along b": 1.9, "along c": 1.86}, "birefringence_at_long_wavelengths": 0.102, "birefringence_at_589_nm": 0.135, "abbe_number": null, "onset_of_direct_absorption_at_1_per_μm_eV": 2.54, "onset_above_band_gap_eV": 0.06, "onset_of_direct_absorption_at_10_per_μm_eV": 2.58, "direct_absorption_at_589_nm_per_μm": 0, "efficiency_of_an_ideal_solar_cell_0.5_μm_thick_by_direct_absorption_percent": 7.2}, "ground_state": {"method": "r²SCAN", "program": "dft", "energy_above_hull_meV_per_atom": 6, "magnetic_order": "antiferromagnetic"}, "notes_on_the_results": {"notes": ["Every transition is moved up by 1.46 eV, which makes the least direct gap 2.54 eV, as in HSE06. The band gap in HSE06 is 2.48 eV, and without phonons nothing is absorbed between the two.", "The transition across r²SCAN's least direct gap, at Γ, is weak: its Kane energy 2|p|²/m is 0.02 eV, as a mean over polarisations (0.05 along a, 0.00 along b and 0.00 along c). No transition at that point up to 3.0 eV higher has a mean Kane energy of 1 eV. But absorption is strong just above that gap, so the transition across the least direct gap doesn't describe the edge.", "Some polarisation reaches 1 per μm at 2.54 eV, and each has done so by 2.92 eV. But they don't all reach it at once until 3.15 eV. By axis, it is first reached at 2.54 eV along a, 2.57 eV along b and 2.92 eV along c.", "Up to 10 eV, the mean ε₂, smoothed by 0.1 eV, has 8 peaks, of which the lowest in energy and the most prominent are 0.51 at 3.2 eV, 4.7 at 6.1 eV, 5.7 at 6.9 eV and 4.2 at 8.4 eV.", "The mean index rises by 0.3033 from 656 to 486 nm, for an Abbe number of 3.0, which doesn't count, since the crystal absorbs at or near those wavelengths.", "Sunlight (AM1.5G) offers 6.5 mA/cm² above the band gap of 2.48 eV, of which a film 500 nm thick on a mirror, with no reflection at its front, absorbs 3.6 by direct transitions. With only the radiative loss of a perfect absorber with that gap, a film's efficiency would be 7.2%. That is as uncertain as the absorption near the edge.", "The shift exceeds the gap that it corrects, so the strength of the absorption near the edge is uncertain. Where that absorption is strong, the index is uncertain too, even at long wavelengths. In a magnet one shift for all transitions is crude, and those within an ion's own shell, which colour many such crystals, are missing.", "The remaining notes are on the crystal's structure and ground state.", "Without a U, the gap in r²SCAN of a compound with moments on an open d shell can be several times too narrow.", "The ground state leaves out spin–orbit coupling, which is strong on Ru, and can change or remove the moments, and with them the order and any gap."]}, "run_times": {"this_property": ["HSE06 single point with band energies (14 atoms, 36 k-points, bands at 7 k-points, spin-polarised): 52 s on 16 vCPUs (AMD EPYC).", "r²SCAN single point with independent-particle optics (14 atoms, 128 k-points, 125 bands, k·p interpolation between the k-points, spin-polarised): 46 s on 16 vCPUs (AMD EPYC).", "r²SCAN single point with independent-particle optics (14 atoms, 128 k-points, 1 k-point for the optics, 30 empty bands, spin-polarised): 44 s on 16 vCPUs (AMD EPYC).", "Together these used 38 vCPU-minutes."]}}